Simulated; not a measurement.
{"formula": "Ca4Ti4GeSi3O20", "space_group": "P1", "property": "large polarons", "method": {"name": "r²SCAN, by Fröhlich's model and Feynman's solution of it, from the band masses, the Born charges and the vibrations at Γ", "program": "dft", "known_error": "In our tests on six simple semiconductors and halides, the electrons' coupling lay within 20% of the value that follows from measurements in five (listed by Devreese, arXiv:cond-mat/0004497) and was half of it in CuCl (whose measured phonon we took from memory), and holes, edges of d or f bands and compounds of Pb, Bi or Po weren't tested."}, "notes": ["Masses are in electron masses, at the polar phonons' energy from each band edge, and α is the Fröhlich coupling. The model leaves out short-range forces, which can trap a carrier whatever its α.", "The remaining notes are on the crystal's structure and ground state.", "The crystal's structure is within 0.1 Å of space group P2.", "In a wide-gap oxide of Ti, V, Nb, Ta, Mo or W, the gap in r²SCAN is typically 0 to 15% below the measured edge of absorption, by our tests."], "values": {"electron_frohlich_coupling": 4.52, "electron_polaron_binding_meV": 362, "electron_polaron_mass_m_e": null, "hole_frohlich_coupling": 7.06, "hole_polaron_binding_meV": null, "hole_polaron_mass_m_e": null, "mean_longitudinal_polar_phonon_meV": 75}, "structure": {"cell": {"a": 6.599, "b": 7.066, "c": 8.742, "alpha": 90.02, "beta": 89.99, "gamma": 113.81}, "sites": [["Ca", "1a", 0, 0, 0], ["Ca", "1a", -0.0002, 0.5005, 0.6539], ["Ca", "1a", 0.5004, 0.9967, 0.4959], ["Ca", "1a", 0.5003, 0.497, 0.1569], ["Ti", "1a", -0.0013, 0.2523, 0.3237], ["Ti", "1a", 0.0009, 0.7489, 0.3231], ["Ti", "1a", 0.4978, 0.7426, 0.8293], ["Ti", "1a", 0.5023, 0.246, 0.8262], ["Ge", "1a", 0.0004, 0.9999, 0.6447], ["Si", "1a", 0.0001, 0.4996, 0.0062], ["Si", "1a", 0.4997, 0.4988, 0.508], ["Si", "1a", 0.4998, 0.9988, 0.1447], ["O", "1a", -0.0003, 0.4995, 0.3937], ["O", "1a", -0.0003, 0.9994, 0.2588], ["O", "1a", 0.0999, 0.3663, 0.113], ["O", "1a", 0.1097, 0.8569, 0.5345], ["O", "1a", 0.1848, 0.6587, 0.8908], ["O", "1a", 0.1896, 0.1731, 0.7719], ["O", "1a", 0.3129, 0.3405, 0.3923], ["O", "1a", 0.3143, 0.8393, 0.2599], ["O", "1a", 0.3997, 0.1322, 0.0392], ["O", "1a", 0.4007, 0.6324, 0.6149], ["O", "1a", 0.4995, 0.4993, 0.8994], ["O", "1a", 0.4998, 0.9994, 0.7568], ["O", "1a", 0.5988, 0.365, 0.6143], ["O", "1a", 0.6004, 0.8656, 0.0396], ["O", "1a", 0.6849, 0.1588, 0.26], ["O", "1a", 0.6863, 0.6581, 0.3927], ["O", "1a", 0.8111, 0.8263, 0.7714], ["O", "1a", 0.815, 0.3409, 0.8907], ["O", "1a", 0.8907, 0.1426, 0.5347], ["O", "1a", 0.8998, 0.6325, 0.1131]], "relaxed_in": "r²SCAN", "starting_structure": "a calculated one from the Materials Project"}, "ground_state": {"method": "r²SCAN", "program": "dft", "energy_above_hull_meV_per_atom": 1, "magnetic_order": "none"}, "notes_on_the_results": {"notes": ["ε∞ is 4.15 and ε₀ is 63.9, and 1/ε∞ − 1/ε₀, as a mean over directions, is 0.216. The longitudinal polar modes that screen most lie between 33 and 123 meV. One mean stands for them only roughly.", "Electrons: the conductivity mass is 2.0, and α uses ⟨√m⟩² = 2.3. Summed over the polar modes, α is 4.52, and with a mean phonon of 75 meV the length √(ħ/2mω) is 4.7 Å. The polaron is bound by 362 meV, and its mass is 9.5. With the band's anisotropy, the coupling adds to the polaron's mass, to first order, as α = 6.35 would in a round band. By direction and band, the masses run from about 0.77 to 8.4 or more, so one mass stands for them only roughly. The polaron's mass counts as no value, since at so strong a coupling it rises steeply with any error in α, and the carrier may trap itself.", "Holes: the conductivity mass is 4.0, and α uses ⟨√m⟩² = 5.6. Summed over the polar modes, α is 7.06, and with a mean phonon of 75 meV the length √(ħ/2mω) is 3.0 Å. The polaron is bound by 618 meV, and its mass is 150. With the band's anisotropy, the coupling adds to the polaron's mass, to first order, as α = 10.71 would in a round band. By direction and band, the masses run from about 1.4 to 77 or more, so one mass stands for them only roughly. The polaron's binding and mass count as no value, since so strongly coupled a carrier may well trap itself and hop, which a large polaron's model doesn't describe. Many carriers would lie further from the edge than the band was followed, so the conductivity mass and the polaron's mass are rough.", "Each band within 0.12 eV of an edge is calculated out to 0.4 Å⁻¹ from it, and interpolated smoothly between the calculated directions. The conductivity mass is from the carriers' mean squared speed in those bands, by Boltzmann's weights. Their kT is set to two fifths of the phonons' energy, so that a parabolic band's current would be carried at that energy.", "For the coupling and the range of masses, a band is taken as a parabola in each direction, which understates α and the polaron's mass where it flattens further out. Where it doesn't reach the phonons' energy, the parabola is fitted where it comes nearest to that, and is rough. In the coupling, a split-off band counts by its Boltzmann factor at 300 K, or is left out if it's over 0.04 eV away and flat in some direction. A polaron's mass is the conductivity mass times the factor that Feynman's whole solution gives for the ellipsoid that best fits its band."]}, "run_times": {"this_property": ["r²SCAN DFPT Γ-point phonons, permittivity and Born charges with their ground state (32 atoms, 24 k-points, further k-points of its own for the field's response): 4.0 min on 16 vCPUs (Intel Xeon).", "r²SCAN DFPT Γ-point phonons with their ground state (32 atoms, 120 k-points): 23 min on 16 vCPUs (Intel Xeon).", "r²SCAN single point with band energies, 5 runs (32 atoms, 24 k-points): from 7 s (bands at 9 k-points) to 2.2 min (bands at 189 k-points) on 16 vCPUs, summing to 4.4 min.", "Together these used 8.3 vCPU-hours."]}}